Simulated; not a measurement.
{"formula": "CaPd3Si2", "space_group": "Imma", "property": "relaxed structure and formation energy", "method": {"name": "r²SCAN", "program": "dft", "known_error": "On alloys and other crystals with few anions or none in our tests, it missed measured formation enthalpies by 0.05 eV per atom and volumes by 1.5% on average. Its competing phases and elements may have used one too. Put on one zero, their energies agreed within 0.13 meV per atom in nine of ten, but about one magnetic run in fifty ended in another state."}, "notes": ["A learned potential took the relaxation's first steps, and DFT finished it. No distortion of lower symmetry was looked for, except any that an order of spins or orbitals brings, so the crystal may be unstable against one.", "The hull is built from a list of measured and predicted phases of these elements, in the same method. Most of those were relaxed by a learned potential and then loosely by DFT, which in a few left the potential's cell as it was.", "In our tests the cohesive energies of 22 transition metals missed by 0.4 eV per atom on average, and a compound carries its elements' errors in proportion.", "The states at the Fermi level are averaged over about 0.1 eV.", "A label such as Pd1 counts that element's sites, in the structure's order.", "The formation energy is relative to fcc Ca, fcc Pd (ferromagnetic in r²SCAN, unlike the real metal; the moments lower that metal by about 10 meV per Pd atom) and diamond Si."], "structure": {"cell": {"a": 7.188, "b": 9.862, "c": 5.664}, "sites": [["Ca", "4e", 0, 0.25, 0.7123], ["Pd", "4c", 0.25, 0.25, 0.25], ["Pd", "8f", 0.2977, 0, 0], ["Si", "8h", 0, 0.0785, 0.1813]], "relaxed_in": "r²SCAN", "before_relaxation": {"source": "a guess, made by putting other elements into another crystal's structure, and relaxing or resizing it with learned potentials", "space_group": "Imm2", "cell": {"a": 7.197, "b": 9.837, "c": 5.69}, "sites": [["Ca", "2a", 0, 0, 0], ["Ca", "2b", 0, 0.5, 0.4346], ["Pd", "4c", 0.2225, 0, 0.4814], ["Pd", "8e", 0.2012, 0.2487, 0.2224], ["Si", "4d", 0, 0.1873, 0.5481], ["Si", "4d", 0, 0.3423, 0.9162]]}}, "values": {"formation_energy_eV_per_atom": -0.816, "energy_above_hull_meV_per_atom": 0, "cohesive_energy_eV_per_atom": 4.77, "band_gap_eV": 0.0, "states_at_fermi_level_per_eV_per_atom": 0.35, "unenhanced_sommerfeld_coefficient_mJ_per_K2_per_mol_of_atoms": 0.83, "density_g_per_cm3": 6.87, "volume_Å3_per_atom": 16.73, "magnetic_order": "none", "dimensions_of_bonding": 3, "is_polar": false, "nearest_neighbours_Å": {"Pd–Si": 2.44, "Ca–Pd": 3.1}, "neighbours": {"Ca": "12 Pd at 3.10 to 3.65 Å, 6 Si (2 at 3.15, 2 at 3.29 and 2 at 3.45 Å) and 2 Ca at 3.62 Å", "Pd1": "4 Si at 2.50 Å, 4 Pd at 2.86 Å and 4 Ca (2 at 3.18 and 2 at 3.54 Å)", "Pd2": "4 Si (2 at 2.44 and 2 at 2.50 Å), 5 Pd (2 at 2.86 and 3 at 2.91 Å) and 4 Ca (2 at 3.10 and 2 at 3.65 Å)", "Si": "6 Pd (2 at 2.44 and 4 at 2.50 Å), 1 Si at 2.57 Å and 2 Ca at 3.15 and 3.29 Å [1 more Ca at 3.45 Å]"}, "lowest_mixture_of_other_formulas": [{"formula": "Ca2Pd7Si4", "space_group": "Pmn2_1", "share_of_atoms": 0.722, "formation_energy_eV_per_atom": -0.803, "structure_is_by_analogy": true}, {"formula": "CaPd2Si2", "space_group": "I4/mmm", "share_of_atoms": 0.278, "formation_energy_eV_per_atom": -0.815, "structure_is_from": "the Materials Project"}], "energy_above_that_mixture_meV_per_atom": -9}, "notes_on_the_results": {"notes": ["The crystal's relaxation began in space group Imm2 with 12 atoms in the primitive cell, and ended within 0.03 Å of the higher symmetry of space group Imma.", "Another structure of this formula, one built by analogy with a form of NaPd₃Si₂, in space group Imm2, lies 1 meV per atom above the crystal, which counts as a tie, and has nearly the same volume.", "No lower state came from starting with parallel spins."]}, "run_times": {"relaxation_and_ground_state": ["The learned potential PET-MAD, first guess at the structure, which DFT may not use (12 atoms): 11 s on 4 vCPUs (AMD EPYC).", "r²SCAN single point, 4 runs (12 atoms): from 17 s (160 k-points, light settings) to 36 s (160 k-points, spin-polarised, light settings) on 4 vCPUs (AMD EPYC), summing to 1.8 min.", "r²SCAN relaxation, 3 runs (12 atoms): from 13 s (192 k-points, 3 steps) to 37 s (576 k-points, 6 steps) on 16 vCPUs (AMD EPYC), summing to 70 s.", "r²SCAN single point with band energies (12 atoms, 240 k-points, bands at 188 k-points): 26 s on 16 vCPUs (AMD EPYC).", "Together these used 33 vCPU-minutes."]}}